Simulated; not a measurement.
{"formula": "Cu4Au2Zn", "space_group": "I4/mmm", "property": "optical response and colour of a metal", "method": {"name": "r²SCAN", "program": "dft", "known_error": "In our tests on 21 metals, its reflectance near 633 nm missed the measured one by 4 percentage points in the median, but by 19 to 28 in copper, TiN and AuAl₂, and in an earlier test by 38 in VN."}, "notes": ["The spectrum is that of independent particles, without local fields or spin–orbit coupling. The free electrons' damping isn't calculated, but taken as 0.1 eV. The transitions between bands are smeared by 0.1 eV, and their lifetimes, which would smooth peaks and dips, are left out.", "A reflectance is a flat surface's at normal incidence, and the colour is that of its mirror reflection in daylight. They and ε are means over polarisations. The film is free-standing and has that mean ε, and the sunlight is AM1.5G. The sphere is far smaller than the wavelength, and a value for a range is a mean over photon energy.", "r²SCAN puts the filled d bands of Cu and Au too high, so any transitions from them begin too low, in a true metal by some tenths of an eV.", "The lowest plasmon is taken as the first energy at which ε₁ rises through zero with an ε₂ under 2, or under 5 if that zero is sharp."], "values": {"unscreened_plasma_energy_of_free_electrons_eV": 5.89, "least_unscreened_plasma_energy_over_polarisations_eV": 5.52, "polarisation_of_plasmon_and_onset": "none, as they are those of the mean ε", "lowest_plasmon_eV": null, "interband_onset_eV": null, "reflectance_percent": {"450 nm": 56, "550 nm": 69, "633 nm": 74, "650 nm": 76}, "permittivity_at_633_nm": {"ε1": -14, "ε2": 11}, "interband_ε2": {"0.5 eV": 113, "0.75 eV": 95, "1 eV": 56, "1.25 eV": 29, "1.5 eV": 15, "2 eV": 10, "3 eV": 7.5, "5 eV": 5.0}, "plasmonic_quality_−ε1/ε2_at_633_nm": 1.3, "colour_CIELAB": {"L*": 87, "a*": -1, "b*": 11, "C*": 11}, "sunlight_absorbed_by_an_opaque_piece_percent": 24, "daylight_through_a_10_nm_film_percent": 35, "width_of_hyperbolic_range_eV": 0.0, "absorption_of_a_small_sphere_in_water_um2_per_um3": {"400 to 700 nm": 25, "700 to 1350 nm": 2.2}, "mean_interband_ε2_from_800_to_2500_nm": 58}, "structure": {"cell": {"a": 5.208, "c": 7.528}, "sites": [["Cu", "8f", 0.25, 0.25, 0.25], ["Au", "4c", 0, 0.5, 0], ["Zn", "2a", 0, 0, 0]], "relaxed_in": "r²SCAN", "starting_structure": "a calculated one from the Alexandria database"}, "ground_state": {"method": "r²SCAN", "program": "dft", "energy_above_hull_meV_per_atom": 78, "magnetic_order": "none"}, "notes_on_the_results": {"notes": ["The free electrons' plasma energy is 5.89 eV (6.1 across c and 5.5 along c). The mean ε₁ first rises through zero at 9.09 eV, but with an ε₂ of 2.2 that is too damped to count as a plasmon. With such a loss a zero counts only if its width is under a fifth of its energy, and this one's width is more than that energy. The mean ε has no plasmon up to 21 eV.", "The mean ε₂ of the transitions between bands is already over 1 at 0.3 eV, the lowest energy that is looked at, so no onset is given.", "At 633 nm, depending on the polarisation, it reflects 75% across c and 73% along c, a contrast of 2 points.", "The absorption of a small sphere of it in water has no strong, clear peak between 0.5 and 5 eV, but rises to 89 μm² per μm³ by 5 eV. The sphere's plasmon needs ε₁ near −3.5 and a small ε₂."]}, "run_times": {"this_property": ["r²SCAN single point with independent-particle optics (7 atoms, 600 k-points, 96 bands, k·p interpolation between the k-points): 46 s on 4 vCPUs (AMD EPYC)."]}}